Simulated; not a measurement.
{"film": "amorphous In–Zn oxide (In:Zn = 1:1)", "defect": "one added H", "method": "Plane-wave PAW DFT in VASP 6.6.1, with the potentials In_d, Ga_d_GW, Zn, O and H, at 450 eV, in a periodic amorphous cell of about 72 metal atoms, made self-consistent at the one k-point (¼, ¼, ¼). Each run begins with a rough one in PBEsol, which in a charged cell gives a BRMIX warning, as it starts from neutral atoms. Every run is a single point at a structure that r²SCAN relaxed in our DFT code, in a cell that a learned potential had quenched. A defect's structure is a minimum from a search about one site. It needn't be the lowest there, nor its charge the stable one. The cell has one defect for about 100 O, and a uniform background cancels any charge. Its O are matched to the perfect film's by the least movement, which also names any vacant site, and a distance from the defect is from the nearest of that site and its H. r²SCAN and LAK are meta-GGAs, and HSE06 is a screened hybrid. A shift is a core electron's binding energy, as XPS sees it, less its element's mean in the perfect cell. An initial-state shift has no hole, and is that of the depth of r²SCAN's 1s level, for the metals too. A shift with the hole comes from the cost in total energy of taking an electron from one atom's O 1s, In 3d, Ga 2p or Zn 2p shell and out of the cell, while the valence electrons relax, without spin, and the atoms and the other core electrons are held. That cost less the 1s level's depth is set against its mean over eight O, or two atoms of that metal, drawn at random from the perfect cell, and the difference is added to the initial-state shift. A defect's cell is aligned with the perfect one on the levels of the half of the atoms that lie furthest from the defect. The atoms described are any hydroxyl's O, the nearest metal to any H on metal and, where electrons are trapped, the nearby metal or pair of metals whose spheres gain most s electrons in r²SCAN. Beside an H, those must also match the metals that hold the electrons in our DFT code. If that leaves no O or no metal, the most changed one is added, which is that within 4 Å whose 1s level the defect moves most, up or down. In, Ga and Zn count as bonded to O within 2.65, 2.35 and 2.5 Å, and to H within 2.45, 2.2 and 2.25, and H to O within 1.3.", "film's_making": "The film is modelled by 7 cubic, periodic and stoichiometric cells of 162 atoms, with no surface and no hydrogen of their own. A learned potential cooled each from a melt, at 10 K/ps from 1,900 to 700 K, at no pressure. 5 more of this film's cells were dropped for beginning to crystallise. r²SCAN relaxed the cells to zero pressure, though a cube keeps a shear stress of about 1 GPa, and aged them: it put a vacancy (neutral, and +2) or a proton at each O, or a hydride beside each metal atom, relaxed, undid that and relaxed again, and kept any form that was over 0.04 eV lower with no O–O or metal–metal bond. A wider search can still find lower ones. A sputtered or ALD film isn't made so, and its structure may differ.", "known_errors": "An initial-state shift can have the wrong sign beside a defect: in our first 450 or so defects, r²SCAN's hole added 0.4 to 1.0 eV at a hydroxyl, and took 0.3 to 1.0 eV from a metal with trapped electrons, 0.2 ± 0.1 from a hydride's metal and 0.1 ± 0.2 from an O beside a vacancy. Beside a charged defect that was alone, with no free carriers, the shifts would be roughly 0.2 eV higher for each positive charge and lower for each negative one, which can be 100% of them, and that isn't added. The few drawn atoms leave the zero of the shifts with a hole unsure by about 0.04 eV, or 8% of a shift of 0.5 eV. In five defects' cells, a cutoff of 600 eV or four k-points moved r²SCAN's shifts by at most 0.01 eV, or 2% of their mean size. Between gases, such shifts were within about 5% of those of PySCF with all electrons, though each metal had only two or three gases. No larger cell was tried, and no second code has repeated a film.", "lab_check": "Against hydroxyls' measured O 1s shifts in eight crystalline hydroxides and oxyhydroxides, r²SCAN's were 14% (0.16 eV) off on average, mostly too small, which passes our bar of 25%. LAK's and HSE06's were 12% off. In amorphous InGaZnO₄, ZnGa₂O₄ and ZnAl₂O₄, seven separations of O 1s from a metal's line, less the same in that metal's own oxide, were 92% (0.23 eV) off in r²SCAN, which misses that bar, though the sources themselves scatter by 0.1 to 0.3 eV. The shifts of metal–metal bonds in GaSe and InSe had the right sign and were 33% too small, but are too few for a test. No shift at a vacancy or a hydride was checked.", "series": "XPS shifts: added H atoms in amorphous In–Zn oxide (In:Zn = 1:1)", "cell": {"name": "cell 1, site 76", "atoms_with_no_defect": "In36 Zn36 O90", "side_Å": 12.82, "film's_density_g/cm³": 6.32}, "charge": "−1", "hydrogen_is": "a hydroxyl", "atoms_within_4_Å_of_the_defect_or_described_below,_by_their_numbers_in_this_cell,_xyz_in_Å": "H 162: 0.00 0.00 0.00; O 121: 0.62 0.63 -0.40; O 137: -1.62 -0.99 1.10; O 76: -0.91 -1.39 -1.82; In 7: 0.81 -0.34 -2.42; In 17: -0.79 2.46 -0.27; Zn 64: -0.15 -0.93 2.42; O 95: 1.72 -0.87 1.82; Zn 65: -0.96 -2.50 -0.26; In 26: 2.16 1.19 1.48; In 12: -2.55 0.10 -1.44; O 147: 0.71 2.78 1.40; O 119: 2.43 -1.40 -1.68; O 130: -2.03 2.06 1.66; O 157: 0.77 -3.26 0.18; In 5: 2.63 -2.24 0.42; Zn 40: -2.97 0.36 1.84; O 91: 3.47 1.15 -0.10; O 85: -0.37 0.52 3.72; O 110: 1.26 1.37 -3.52", "about_this_form": ["In r²SCAN this form's highest filled level lies over the conduction edge or within 0.3 eV of it, so in a larger cell the band may take its electrons.", "Its H is bonded as at charge +1, and metals nearby trap the two further electrons. Except in Ga-rich films with no In, such forms nearly always lie over their site's form at +1 in HSE06, even with the Fermi level at the conduction edge."], "atoms": [{"line": "O 1s of atom 121", "is": "a hydroxyl's O", "neighbours_(and_how_many_O_each_metal_has)": "In at 2.25 Å (5 O), In at 2.31 Å (5 O), In at 2.50 Å (5 O); H at 0.973 Å", "from_the_defect_Å": 0.97, "in_the_perfect_film": "In at 2.03 Å (5 O), In at 2.14 Å (6 O), In at 2.17 Å (6 O)", "moved_from_there_Å": 1.55, "initial-state_shift_in_r²SCAN_eV": 0.57, "of_which_the_change_from_the_perfect_film_eV": 0.91, "shift_with_the_hole_eV": {"r²SCAN": 1.07, "LAK": 1.2, "HSE06": 1.03}}, {"line": "In 3d of atom 17", "is": "a metal with a share of the trapped electrons", "neighbours": "O at 2.25, 2.26, 2.31, 2.33 and 2.50 Å; nearest metal Zn at 3.04 Å", "from_the_defect_Å": 2.6, "in_the_perfect_film": "O at 2.03, 2.16, 2.16, 2.19 and 2.28 Å; nearest metal Zn at 2.98 Å", "moved_from_there_Å": 0.39, "s_electrons_gained_in_r²SCAN": 0.11, "initial-state_shift_in_r²SCAN_eV": 0.42, "of_which_the_change_from_the_perfect_film_eV": 0.3, "shift_with_the_hole_eV": {"r²SCAN": -0.31, "LAK": -0.31, "HSE06": -0.39}}, {"line": "In 3d of atom 12", "is": "a metal with a share of the trapped electrons", "neighbours": "O at 2.21, 2.22, 2.24, 2.40 and 2.46 Å; nearest metal Zn at 3.02 Å", "from_the_defect_Å": 2.93, "in_the_perfect_film": "O at 2.14, 2.19, 2.21, 2.27, 2.28 and 2.36 Å; nearest metal Zn at 3.09 Å", "moved_from_there_Å": 0.5, "s_electrons_gained_in_r²SCAN": 0.1, "initial-state_shift_in_r²SCAN_eV": 0.47, "of_which_the_change_from_the_perfect_film_eV": 0.34, "shift_with_the_hole_eV": {"r²SCAN": -0.21, "LAK": -0.23, "HSE06": -0.31}}], "other_atoms_within_4_Å": {"columns": "the atom (and its neighbours), its distance from the defect in Å, its initial-state shift in r²SCAN, and the change in that from the perfect film, in eV", "rows": ["O 137 (Zn4, was InZn3) 2.19 0.12 0.08", "O 76 (In2Zn2) 2.47 0.29 0.40", "In 7 (5 O, was 6 O) 2.58 0.38 0.16", "Zn 64 (4 O) 2.60 0.22 -0.01", "O 95 (In2Zn2) 2.65 0.30 -0.04", "Zn 65 (4 O) 2.69 0.19 0.08", "In 26 (5 O, was 4 O) 2.88 0.33 0.00", "O 147 (In4) 3.19 0.13 0.03", "O 119 (In3Zn) 3.27 0.24 0.11", "O 130 (In2Zn2) 3.34 -0.13 -0.03", "O 157 (In2Zn2) 3.35 0.13 0.14", "In 5 (6 O) 3.49 -0.09 0.10", "Zn 40 (4 O) 3.51 -0.06 -0.05", "O 91 (In2Zn) 3.65 -0.46 -0.14", "O 85 (In3Zn) 3.77 0.32 0.08", "O 110 (In2Zn2) 3.98 0.63 0.27"]}, "initial-state_shifts_in_r²SCAN_of_the_cell's_89_O_other_than_a_hydroxyl's": {"mean_change_from_the_perfect_film_of_the_10_within_4_Å_eV": 0.09, "greatest_eV": {"here": 0.63, "at_the_same_sites_in_the_perfect_film": 0.59}, "number_over_+0.8_eV": {"here": 0, "at_the_same_sites_in_the_perfect_film": 0}}, "rough_addition_to_the_shifts_beside_the_defect_if_it_were_alone,_with_no_background_or_free_carriers,_as_a_point_charge_in_the_film's_calculated_static_permittivity_eV": -0.18, "mean_seconds_for_one_hole_on_16_vCPUs,_with_the_last_two_starting_from_r²SCAN's_orbitals": {"the start in PBEsol": 232, "r²SCAN": 495, "LAK": 631, "HSE06": 2107}, "run_times": ["r²SCAN ground state, with core levels and field gradients, in VASP, 2 runs (162 to 163 atoms): 437 to 546 s each on 16 vCPUs (AMD EPYC, Intel Xeon).", "single points with a core hole in r²SCAN, then LAK, then HSE06, in VASP, 3 runs (163 atoms): 2,871 to 4,386 s each on 16 vCPUs (AMD EPYC, Intel Xeon).", "LAK ground state, with core levels and field gradients, in VASP (163 atoms): 647 s on 16 vCPUs (Intel Xeon).", "HSE06 ground state, with core levels and field gradients, in VASP (163 atoms): 3,682 s on 16 vCPUs (Intel Xeon)."]}